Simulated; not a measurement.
{"formula": "LaCo2Ge", "space_group": "P6_3/mmc", "property": "Bader charges", "method": {"name": "r²SCAN, with Bader's analysis of the density", "program": "our DFT code", "known_error": "In our tests on over 100 crystals, our DFT code's and VASP's mean charges of an element differed by 0.01 e in the median, and by about 0.3 e at most, in perchlorates, where our DFT code's match a calculation with all the electrons."}, "notes": ["A Bader charge is not an oxidation state: in a salt it's usually smaller, and in an alloy it also counts how the atoms share the space.", "Our own script averages the atoms' charges, and gives any maximum of the density on a bond between two like atoms of a non-metal or metalloid to those atoms.", "Electrons between the atoms, as in an electride, count as an atom's unless the density has a maximum there.", "The remaining notes are on the crystal's structure and ground state.", "r²SCAN puts the magnetic metals Cr, Fe and Co too low in energy beside many of their compounds, so one that has been made can seem unstable, most of all where that element is among its competing phases.", "r²SCAN can give a metal moments that are too large, or that the real one lacks, and can choose the wrong order."], "values": {"mean_charges_e": {"La": 1.34, "Co": -0.33, "Ge": -0.68}, "mean_basin_volumes_Å3": {"La": 25.1, "Co": 15.3, "Ge": 21.1}}, "structure": {"cell": {"a": 4.158, "c": 10.257}, "sites": [["La", "2c", "1/3", "2/3", 0.25], ["Co", "4f", "1/3", "2/3", 0.5206], ["Ge", "2a", 0, 0, 0]], "relaxed_in": "r²SCAN", "starting_structure": "a calculated one from the Alexandria database"}, "ground_state": {"method": "r²SCAN", "program": "our DFT code", "energy_above_hull_meV_per_atom": 193, "magnetic_order": "ferromagnetic"}, "run_times": {"this_property": ["Our DFT code, r²SCAN single point with Bader charges (8 atoms, 720 k-points, spin-polarised): 1.9 min on 4 vCPUs (Intel Xeon)."]}}